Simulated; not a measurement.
{"formula": "Sc3CoIn2", "space_group": "P4/mmm", "property": "magnetic moments under pressure", "method": {"name": "r²SCAN, from cells of slightly less and more volume with the shape and atoms relaxed, at 0 K", "program": "dft", "known_error": "In our tests of r²SCAN on three strongly magnetic metals, the net moment's fall with pressure was within 12% of the measured one in two of them, but three times too small in YFe₂, and in 29 crystals whose d ln m/d ln V was 1 or more, another meta-GGA found no magnetic order in half, and typically differed by a factor of two in the rest."}, "notes": ["The remaining notes are on the crystal's structure and ground state.", "r²SCAN puts the magnetic metals Cr, Fe and Co too low in energy beside many of their compounds, so one that has been made can seem unstable, most of all where that element is among its competing phases.", "r²SCAN can give a metal moments that are too large, or that the real one lacks, and can choose the wrong order."], "values": {"log_moment_slope_with_log_volume": 0.83, "hydrostatic_bulk_modulus_GPa": 80.5}, "structure": {"cell": {"a": 3.292, "c": 11.169}, "sites": [["Sc", "1a", 0, 0, 0], ["Sc", "2g", 0, 0, 0.3664], ["Co", "1d", 0.5, 0.5, 0.5], ["In", "2h", 0.5, 0.5, 0.183]], "relaxed_in": "r²SCAN", "starting_structure": "a guess, made by putting other elements into another crystal's structure, and relaxing or resizing it with learned potentials"}, "ground_state": {"method": "r²SCAN", "program": "dft", "energy_above_hull_meV_per_atom": 1, "magnetic_order": "ferrimagnetic"}, "notes_on_the_results": {"notes": ["With 2% less and more volume (steps of 0.02 in ln V), and the shape and atoms relaxed, in the same magnetic order, the pressure changes by +1.68 and −1.54 GPa, which is a bulk modulus of 80.5 GPa. Each 1% of volume changes a by 0.31% and c by 0.38%.", "The integral of the spin density's size, which is 0.46 μB per atom, changes by −1.67% when squeezed and by +1.66% when stretched, so d ln m/d ln V is 0.83. The net moment changes by −0.007 and +0.008 μB per formula unit."]}, "run_times": {"this_property": ["r²SCAN relaxation in a fixed cell, 7 runs (12 atoms, 484 k-points, spin-polarised): from 27 s (1 step) to 50 s (3 steps) on 16 vCPUs (AMD EPYC), summing to 4.3 min."]}}